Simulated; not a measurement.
{"formula": "Cu2AsS3", "space_group": "Cc", "property": "Bader charges", "method": {"name": "r²SCAN, with Bader's analysis of the density", "program": "our DFT code", "known_error": "In our tests on over 100 crystals, our DFT code's and VASP's mean charges of an element differed by 0.01 e in the median, and by about 0.3 e at most, in perchlorates, where our DFT code's match a calculation with all the electrons."}, "notes": ["A Bader charge is not an oxidation state: in a salt it's usually smaller, and in an alloy it also counts how the atoms share the space.", "Our own script averages the atoms' charges, and gives any maximum of the density on a bond between two like atoms of a non-metal or metalloid to those atoms.", "Electrons between the atoms, as in an electride, count as an atom's unless the density has a maximum there."], "caution": "The crystal's structure or ground state is in some doubt; see the notes after the results.", "structure": {"cell": {"a": 6.345, "b": 10.715, "c": 7.078, "beta": 111.11}, "sites": [["Cu", "4a", 0, 0.0615, 0], ["Cu", "4a", 0.0329, 0.2639, 0.5199], ["As", "4a", 0.009, 0.3743, 0.9821], ["S", "4a", 0.3748, 0.0526, 0.062], ["S", "4a", 0.3887, 0.3977, 0.1515], ["S", "4a", 0.4158, 0.2735, 0.6726]], "relaxed_in": "r²SCAN", "starting_structure": "a calculated one from the Alexandria database"}, "values": {"mean_charges_e": {"Cu": 0.6, "As": 0.87, "S": -0.69}, "mean_basin_volumes_Å3": {"Cu": 13.3, "As": 17.9, "S": 22.6}}, "ground_state": {"method": "r²SCAN", "program": "our DFT code", "energy_above_hull_meV_per_atom": 90, "magnetic_order": "none"}, "notes_on_the_results": {"notes": ["The remaining notes are on the crystal's structure and ground state.", "Another structure of this formula, one from Alexandria in space group Cmc2_1, lies 18 meV per atom below the crystal."]}, "run_times": {"this_property": ["Our DFT code, r²SCAN single point with Bader charges (12 atoms, 448 k-points): 35 s on 16 vCPUs (AMD EPYC)."]}}